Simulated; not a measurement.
{"formula": "Mg3Ta6O11", "space_group": "P-3m1", "property": "shifts of the vibrations at Γ with pressure", "method": {"name": "harmonic modes at Γ, from force constants by perturbation theory in r²SCAN, in cells with 2% less and more volume, with the shape and atoms relaxed", "program": "The DFT code, with our own scripts for the modes and their slopes", "known_error": "In our tests on 14 insulators without moments, half of 62 measured slopes, all under 10 cm⁻¹ per GPa, were met within 0.4, and nine in ten within 1.1."}, "notes": ["A Grüneisen parameter is −d ln ν/d ln V, and a slope is that times the frequency over the bulk modulus, both at zero pressure and 0 K.", "In our tests, two codes' Grüneisen parameters differed by up to 0.15 for lines above 170 cm⁻¹, and mostly by up to 0.4 for those from 90 to 150, and none under 90 was compared. For a line near 90 cm⁻¹ that pressure softens fast, they were −5.9 and −4.4.", "Polar modes are taken at their transverse frequencies.", "The values leave out spin–orbit coupling.", "The remaining notes are on the crystal's structure and ground state.", "With spin–orbit coupling a gap in r²SCAN is usually too narrow, so it needn't be nearer the real one than the gap without."], "structure": {"cell": {"a": 6.043, "c": 7.466}, "sites": [["Mg", "1a", 0, 0, 0], ["Mg", "2d", "1/3", "2/3", 0.0744], ["Ta", "6i", 0.1532, 0.8468, 0.6519], ["O", "2d", "1/3", "2/3", 0.8091], ["O", "3f", 0.5, 0, 0.5], ["O", "6i", 0.1563, 0.8437, 0.1725]], "relaxed_in": "r²SCAN", "starting_structure": "a guess, made by putting other elements into another crystal's structure, and relaxing or resizing it with learned potentials"}, "values": {"highest_mode_slope_cm-1_per_GPa": 4.3, "highest_mode_gruneisen_parameter": 1.27, "least_gruneisen_parameter_of_modes_from_50_cm-1": -0.61, "modes": [{"frequency_cm-1": 116, "symmetry": "A2g", "allowed_in": "neither Raman nor infrared", "gruneisen_parameter": 1.1, "slope_cm-1_per_GPa": 0.6, "kinetic_energy_and_motion": "Ta 97%"}, {"frequency_cm-1": 124, "symmetry": "Eg", "allowed_in": "Raman", "gruneisen_parameter": 1.6, "slope_cm-1_per_GPa": 1.0, "kinetic_energy_and_motion": "Ta 93%"}, {"frequency_cm-1": 152, "symmetry": "A1u", "allowed_in": "neither Raman nor infrared", "gruneisen_parameter": 0.9, "slope_cm-1_per_GPa": 0.7, "kinetic_energy_and_motion": "Ta 98%"}, {"frequency_cm-1": 169, "symmetry": "Eu", "allowed_in": "infrared", "gruneisen_parameter": 0.6, "slope_cm-1_per_GPa": 0.5, "kinetic_energy_and_motion": "Ta 89%"}, {"frequency_cm-1": 173, "symmetry": "Eg", "allowed_in": "Raman", "gruneisen_parameter": 0.56, "slope_cm-1_per_GPa": 0.5, "kinetic_energy_and_motion": "Ta 97%"}, {"frequency_cm-1": 210, "symmetry": "Eu", "allowed_in": "infrared", "gruneisen_parameter": 0.46, "slope_cm-1_per_GPa": 0.5, "kinetic_energy_and_motion": "Mg 62%, O 22%, Ta 16%"}, {"frequency_cm-1": 223, "symmetry": "Eg", "allowed_in": "Raman", "gruneisen_parameter": 0.91, "slope_cm-1_per_GPa": 1.0, "kinetic_energy_and_motion": "Ta 85%"}, {"frequency_cm-1": 224, "symmetry": "Eu", "allowed_in": "infrared", "gruneisen_parameter": 1.05, "slope_cm-1_per_GPa": 1.2, "kinetic_energy_and_motion": "Ta 96%"}, {"frequency_cm-1": 228, "symmetry": "A1g", "allowed_in": "Raman", "gruneisen_parameter": 1.06, "slope_cm-1_per_GPa": 1.2, "kinetic_energy_and_motion": "Ta 94%"}, {"frequency_cm-1": 236, "symmetry": "A2u", "allowed_in": "infrared", "gruneisen_parameter": 0.85, "slope_cm-1_per_GPa": 1.0, "kinetic_energy_and_motion": "Ta 86%"}, {"frequency_cm-1": 270, "symmetry": "A1g", "allowed_in": "Raman", "gruneisen_parameter": 0.67, "slope_cm-1_per_GPa": 0.9, "kinetic_energy_and_motion": "Ta 51%, Mg 37%"}, {"frequency_cm-1": 275, "symmetry": "Eu", "allowed_in": "infrared", "gruneisen_parameter": -0.61, "slope_cm-1_per_GPa": -0.8, "kinetic_energy_and_motion": "O 96%"}, {"frequency_cm-1": 296, "symmetry": "A2u", "allowed_in": "infrared", "gruneisen_parameter": 0.33, "slope_cm-1_per_GPa": 0.5, "kinetic_energy_and_motion": "O 60%, Mg 32%"}, {"frequency_cm-1": 297, "symmetry": "Eg", "allowed_in": "Raman", "gruneisen_parameter": 1.28, "slope_cm-1_per_GPa": 1.9, "kinetic_energy_and_motion": "Mg 47%, O 38%"}, {"frequency_cm-1": 310, "symmetry": "A1g", "allowed_in": "Raman", "gruneisen_parameter": 1.39, "slope_cm-1_per_GPa": 2.1, "kinetic_energy_and_motion": "Ta 48%, Mg 43%"}, {"frequency_cm-1": 347, "symmetry": "A2u", "allowed_in": "infrared", "gruneisen_parameter": 0.76, "slope_cm-1_per_GPa": 1.3, "kinetic_energy_and_motion": "O 49%, Mg 40%"}, {"frequency_cm-1": 353, "symmetry": "Eu", "allowed_in": "infrared", "gruneisen_parameter": 1.79, "slope_cm-1_per_GPa": 3.1, "kinetic_energy_and_motion": "Mg 90%; stretches Mg–O"}, {"frequency_cm-1": 360, "symmetry": "Eg", "allowed_in": "Raman", "gruneisen_parameter": 1.62, "slope_cm-1_per_GPa": 2.9, "kinetic_energy_and_motion": "O 94%; stretches Ta–O"}, {"frequency_cm-1": 376, "symmetry": "Eu", "allowed_in": "infrared", "gruneisen_parameter": 1.59, "slope_cm-1_per_GPa": 2.9, "kinetic_energy_and_motion": "O 93%; stretches Ta–O"}, {"frequency_cm-1": 381, "symmetry": "A2g", "allowed_in": "neither Raman nor infrared", "gruneisen_parameter": 1.05, "slope_cm-1_per_GPa": 2.0, "kinetic_energy_and_motion": "O 97%; stretches Ta–O"}, {"frequency_cm-1": 390, "symmetry": "A2u", "allowed_in": "infrared", "gruneisen_parameter": 0.72, "slope_cm-1_per_GPa": 1.4, "kinetic_energy_and_motion": "O 48%, Mg 43%"}, {"frequency_cm-1": 403, "symmetry": "Eg", "allowed_in": "Raman", "gruneisen_parameter": 1.37, "slope_cm-1_per_GPa": 2.7, "kinetic_energy_and_motion": "O 73%, Mg 23%"}, {"frequency_cm-1": 404, "symmetry": "Eu", "allowed_in": "infrared", "gruneisen_parameter": 1.83, "slope_cm-1_per_GPa": 3.6, "kinetic_energy_and_motion": "O 81%, Mg 18%; stretches Mg–O and Ta–O"}, {"frequency_cm-1": 406, "symmetry": "A1u", "allowed_in": "neither Raman nor infrared", "gruneisen_parameter": 1.11, "slope_cm-1_per_GPa": 2.2, "kinetic_energy_and_motion": "O 98%; stretches Ta–O"}, {"frequency_cm-1": 435, "symmetry": "A2u", "allowed_in": "infrared", "gruneisen_parameter": 1.91, "slope_cm-1_per_GPa": 4.1, "kinetic_energy_and_motion": "O 59%, Mg 40%; stretches Mg–O and Ta–O"}, {"frequency_cm-1": 438, "symmetry": "Eu", "allowed_in": "infrared", "gruneisen_parameter": 2.13, "slope_cm-1_per_GPa": 4.6, "kinetic_energy_and_motion": "O 96%; stretches Ta–O"}, {"frequency_cm-1": 472, "symmetry": "Eg", "allowed_in": "Raman", "gruneisen_parameter": 1.0, "slope_cm-1_per_GPa": 2.3, "kinetic_energy_and_motion": "O 87%; stretches Ta–O"}, {"frequency_cm-1": 479, "symmetry": "Eu", "allowed_in": "infrared", "gruneisen_parameter": 1.11, "slope_cm-1_per_GPa": 2.6, "kinetic_energy_and_motion": "O 96%; stretches Ta–O"}, {"frequency_cm-1": 487, "symmetry": "A1g", "allowed_in": "Raman", "gruneisen_parameter": 1.24, "slope_cm-1_per_GPa": 2.9, "kinetic_energy_and_motion": "O 97%; stretches Mg–O"}, {"frequency_cm-1": 495, "symmetry": "A2u", "allowed_in": "infrared", "gruneisen_parameter": 2.26, "slope_cm-1_per_GPa": 5.5, "kinetic_energy_and_motion": "O 85%; stretches Ta–O and Mg–O"}, {"frequency_cm-1": 538, "symmetry": "A1g", "allowed_in": "Raman", "gruneisen_parameter": 2.78, "slope_cm-1_per_GPa": 7.3, "kinetic_energy_and_motion": "O 82%, Mg 18%; stretches Mg–O"}, {"frequency_cm-1": 550, "symmetry": "A2u", "allowed_in": "infrared", "gruneisen_parameter": 2.29, "slope_cm-1_per_GPa": 6.2, "kinetic_energy_and_motion": "O 86%; stretches Ta–O and Mg–O"}, {"frequency_cm-1": 558, "symmetry": "A1u", "allowed_in": "neither Raman nor infrared", "gruneisen_parameter": 2.18, "slope_cm-1_per_GPa": 6.0, "kinetic_energy_and_motion": "O 100%; stretches Ta–O"}, {"frequency_cm-1": 585, "symmetry": "Eu", "allowed_in": "infrared", "gruneisen_parameter": 1.93, "slope_cm-1_per_GPa": 5.5, "kinetic_energy_and_motion": "O 98%; stretches Ta–O"}, {"frequency_cm-1": 597, "symmetry": "Eg", "allowed_in": "Raman", "gruneisen_parameter": 1.85, "slope_cm-1_per_GPa": 5.4, "kinetic_energy_and_motion": "O 94%; stretches Ta–O and Mg–O"}, {"frequency_cm-1": 610, "symmetry": "Eu", "allowed_in": "infrared", "gruneisen_parameter": 1.78, "slope_cm-1_per_GPa": 5.3, "kinetic_energy_and_motion": "O 94%; stretches Ta–O"}, {"frequency_cm-1": 630, "symmetry": "A2u", "allowed_in": "infrared", "gruneisen_parameter": 1.57, "slope_cm-1_per_GPa": 4.8, "kinetic_energy_and_motion": "O 96%; stretches Ta–O and Mg–O"}, {"frequency_cm-1": 699, "symmetry": "A1g", "allowed_in": "Raman", "gruneisen_parameter": 1.27, "slope_cm-1_per_GPa": 4.3, "kinetic_energy_and_motion": "O 95%; stretches Ta–O"}], "bulk_modulus_GPa": 204, "percent_change_of_axes_for_1_percent_of_volume": {"a": 0.32, "c": 0.36}}, "ground_state": {"method": "r²SCAN", "program": "dft", "energy_above_hull_meV_per_atom": 6, "magnetic_order": "none"}, "notes_on_the_results": {"notes": ["A separate calculation of its harmonic spectrum, by frozen waves, found no imaginary mode at its own wavevectors.", "The remaining notes are on the crystal's structure and ground state.", "At its size, the gap in r²SCAN is typically 20 to 40% too narrow, by our tests, and can be under half the real one."]}, "run_times": {"this_property": ["r²SCAN relaxation in a fixed cell, 5 runs (20 atoms, 144 k-points): from 8 s (1 step) to 13 s (5 steps) on 16 vCPUs (AMD EPYC), summing to 52 s.", "r²SCAN DFPT Γ-point phonons with their ground state, 3 runs (20 atoms, 5×5×5 k-mesh): 48 to 74 s each on 16 vCPUs (AMD EPYC), summing to 2.8 min.", "Together these used 59 vCPU-minutes."]}}